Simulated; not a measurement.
{"formula": "Co5PdTe12", "space_group": "C2/m", "property": "electric field gradients and quadrupole couplings", "method": {"name": "r²SCAN+rVV10", "program": "our DFT code", "known_error": "In our tests on 74 crystals, 83 quadrupole couplings of various elements lay typically 10% from the measured ones, and within 25% four times in five, though small ones can be far off."}, "notes": ["The gradients are for atoms at rest. Vzz is the tensor's principal value of largest size. A coupling is the size of eQVzz/h, for the isotope's tabulated quadrupole moment Q (Stone, IAEA, INDC(NDS)-0833, 2021). A site's number counts its element's sites in the structure's order.", "Spin–orbit coupling is left out, which can move the gradients at and beside Te. In our tests it moved some heavy elements' by next to nothing, and Bi's in Bi₂Se₃ by over half.", "The gradient at Pd is what is left of large parts that cancel. In our repeats of gradients over 0.3 × 10²¹ V/m² that passed our other checks, our DFT code's and VASP's sizes differed by over a quarter at 3 of 36 sites of Pd and 12 of 55 of Pt."], "caution": "Some of these results are doubtful; see the notes after them.", "values": {"sites": {"Co1": {"Vzz_1e21_V_per_m2": 1.84, "asymmetry": 0.23, "Vzz_axis": "at 62° to its shortest bond (to Te)", "isotope": "59Co", "quadrupole_coupling_size_MHz": 18.6, "highest_NQR_line_MHz": 3.97}, "Co2": {"Vzz_1e21_V_per_m2": 1.84, "asymmetry": 0.06, "Vzz_axis": "at 59° to its shortest bond (to Te)", "isotope": "59Co", "quadrupole_coupling_size_MHz": 18.7, "highest_NQR_line_MHz": 4.0}, "Co3": {"Vzz_1e21_V_per_m2": 2.16, "asymmetry": 0.02, "Vzz_axis": "at 57° to its shortest bond (to Te)", "isotope": "59Co", "quadrupole_coupling_size_MHz": 21.9, "highest_NQR_line_MHz": 4.7}, "Pd": {"Vzz_1e21_V_per_m2": 0.63, "asymmetry": 0.0, "isotope": "105Pd", "quadrupole_coupling_size_MHz": 10.0, "highest_NQR_line_MHz": 3.01}, "Te1": {"Vzz_1e21_V_per_m2": 15.1, "asymmetry": 0.29}, "Te2": {"Vzz_1e21_V_per_m2": 2.33, "asymmetry": 0.63}, "Te3": {"Vzz_1e21_V_per_m2": 14.9, "asymmetry": 0.28}, "Te4": {"Vzz_1e21_V_per_m2": null}}}, "structure": {"cell": {"a": 6.515, "b": 11.288, "c": 11.682, "beta": 100.83}, "sites": [["Co", "2a", 0, 0, 0], ["Co", "4g", 0, 0.3321, 0], ["Co", "4h", 0, 0.1667, 0.5], ["Pd", "2d", 0, 0.5, 0.5], ["Te", "4i", 0.1089, 0, 0.3796], ["Te", "4i", 0.2945, 0, 0.8854], ["Te", "8j", 0.1346, 0.3248, 0.3796], ["Te", "8j", 0.2055, 0.1667, 0.1155]], "relaxed_in": "r²SCAN+rVV10", "starting_structure": "a calculated one from the Alexandria database"}, "ground_state": {"method": "r²SCAN+rVV10", "program": "our DFT code", "energy_above_hull_meV_per_atom": 32, "magnetic_order": "none"}, "notes_on_the_results": {"notes": ["In 10²¹ V/m², Vzz comes out as −1.92 (asymmetry 0.96) at Te4. That isn't given as a value, since it changes much with the k-points.", "At Co1, a coarser mesh of k-points changes the gradient by 6%.", "At Co2, a coarser mesh of k-points changes the gradient by 8%.", "By Löwdin's projections, Co1's d orbitals hold 7.99 electrons, and dxy + dx²−y² − (dxz + dyz)/2 − dz² is +0.04, with z along the axis of Vzz; Co2's d orbitals hold 7.99 electrons, and dxy + dx²−y² − (dxz + dyz)/2 − dz² is +0.04, with z along the axis of Vzz; Co3's d orbitals hold 7.99 electrons, and dxy + dx²−y² − (dxz + dyz)/2 − dz² is +0.05, with z along the axis of Vzz. These counts move charge from anions to cations, so they compare only between sites with like neighbours, and to about 0.03 electron. A positive imbalance makes Vzz more positive, but uneven p orbitals, which aren't counted, often outweigh it.", "At Pd, Te1, Te2 and Te3, a coarser mesh of k-points may change the gradient by up to a quarter, or by 0.04 × 10²¹ V/m² where it is small.", "Where the asymmetry is near 1, Vzz's sign and axis say little."]}, "run_times": {"this_property": ["Our DFT code, r²SCAN+rVV10 single point with electric field gradients, 2 runs (18 atoms): 19 s (245 k-points) and 65 s (480 k-points) on 16 vCPUs.", "Our DFT code, r²SCAN+rVV10 single point (18 atoms, 252 k-points): 86 s on 16 vCPUs (AMD EPYC).", "Together these used 45 vCPU-minutes."]}}